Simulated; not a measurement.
{"material": "amorphous Ta₆₉Si₃₁ oxide", "nominal_atomic_percent": {"O": 70.1, "Si": 9.27, "Ta": 20.63}, "how_its_cells_were_made": "The learned potential PET-MAD-S 1.6 cooled 6 melts of about 97 atoms (starting temperature 4200 to 4500 K) at 92 to 99 K/ps, with its pressure corrected to DFT's, to 45% of their starting temperature, and then to 300 K in a few ps. VASP, in r²SCAN+rVV10 without spin, then relaxed each glass's atoms and volume at 0 K. Springs kept the hot anions from pairing. So fast a quench leaves more disorder than a real glass has, and the composition may really crystallise or unmix.", "cells": 6, "density": {"method": "The volume that VASP's r²SCAN+rVV10 gave after the learned potential's quench.", "known_error": "It was 4% from the measured density (root mean square) in 45 oxide glasses and dense films.", "g_per_cm3": 5.96}, "thermal_conductivity": {"method": "Calculated by the harmonic theory of Allen and Feldman, in r²SCAN+rVV10 without spin, by our plane-wave PAW DFT code. That relaxed each cell's atoms again at its volume, to 0.003 eV/Å, and found its force constants by perturbation theory, at 500 eV and Γ. They were interpolated to 4×4×4 wavevectors, with the long-ranged forces of the Born charges. A mode's diffusivity sums its couplings to the others by the heat flux, and we gave that sum's delta function a Gaussian's standard deviation of 1.2 to 1.3 meV, which is four spacings of the lower half of the modes. The modes have Bose–Einstein statistics, and the structure is frozen at every temperature. Anharmonicity, the long free paths of sound waves, any electrons' heat and a film's interfaces are left out.", "known_error": "It usually reads low, and it failed its check on films. For about 55 bulk oxide glasses at room temperature, it gave a median 0.8 of the measured value, and 0.65 to 1.1 for eight in ten. About a quarter of those were measured as diffusivities, which we multiplied by our own heat capacities. For 19 oxide and nitride films the median was 0.8 too, but that range was 0.5 to 1.6, and it predicted the changes between one laboratory's films no better than assuming none. In–Zn and In–Ga–Zn oxides read 0.45 to 0.75, and no oxide of Hf or Zr could be checked. Other temperatures are nearly unchecked, and the cold values can be much lower still, as Si₃N₄'s was at 100 K.", "numerical_tests": "In tests on three to fourteen oxide cells each, other k-points, a higher cutoff or HSE06 moved the value at 300 K by under 2%. Twice the atoms moved Al₂O₃'s by 2%, and SiO₂'s by −1 ± 8%. VASP's force constants, with our own sum, agreed within 3% in two cells.", "cautions": ["Some of these results are doubtful; see the notes after them."], "at_300_k_w_per_m_k": 0.646, "its_standard_error_over_the_cells": 0.02, "by_cell_at_300_k_w_per_m_k": {"1": 0.686, "2": 0.609, "3": 0.709, "4": 0.632, "5": 0.624, "6": 0.614}, "thermal_diffusivity_at_300_k_mm2_per_s": 0.32, "by_temperature_w_per_m_k": {"100 K": 0.343, "150 K": 0.457, "200 K": 0.538, "250 K": 0.599, "300 K": 0.646, "400 K": 0.71, "500 K": 0.751, "600 K": 0.776}, "notes_on_the_results": {"cautions": ["In cell 5, some interpolated modes away from Γ are imaginary, and are left out."]}}, "minimum_thermal_conductivity": {"method": "Cahill and Pohl's formula, for comparison, with the speeds of sound from Voigt's averages of VASP's r²SCAN+rVV10 elastic constants. For those a learned potential proposed how the ions follow a strain.", "known_error": "For about 75 oxides and nitrides, the value at 300 K was a median 1.0 times the measured one, and 0.7 to 1.6 for eight in ten. Such cells' Young's moduli average about a fifth under the measured ones, so the speeds are probably a tenth low.", "longitudinal_and_transverse_speeds_km_per_s": [4.2, 2.37], "at_300_k_w_per_m_k": 0.78, "at_high_temperature_w_per_m_k": 0.85}, "thermodynamics": {"method": "Our harmonic sums over the same r²SCAN+rVV10 modes of our DFT code, at constant volume.", "known_error": "They weren't checked against measurements. They leave out anharmonicity, expansion, the glass transition and the configurational entropy.", "heat_capacity_j_per_g_k": {"100 K": 0.141, "150 K": 0.21, "200 K": 0.264, "250 K": 0.306, "300 K": 0.339, "400 K": 0.385, "500 K": 0.415, "600 K": 0.433}, "vibrational_entropy_at_300_k_j_per_k_and_mole_of_atoms": 18.6, "zero_point_energy_mev_per_atom": 81.1}, "vibrations": {"method": "Our sums over the same harmonic r²SCAN+rVV10 modes and Allen–Feldman diffusivities of our DFT code, with the cells pooled. A participation ratio is 1 where all atoms share a mode's energy equally.", "known_error": "They weren't checked against measurements. In four cells of various glasses, VASP's wavenumbers agreed within about 5 cm⁻¹ (root mean square). So small a cell describes the lowest band poorly, and overstates a localised mode's participation ratio.", "columns": ["per cent of the modes", "their mean diffusivity in mm²/s", "per cent of the conductivity at 300 K", "their mean participation ratio at Γ", "per cent of the infrared intensity at Γ, by the Born charges of every cell"], "by_wavenumber_per_cm": {"0 to 100": [9.8, 0.554, 24.3, 0.24, 0.5], "100 to 200": [15.8, 0.376, 25.6, 0.36, 3.2], "200 to 300": [14.9, 0.309, 18.4, 0.39, 8.2], "300 to 400": [13.8, 0.275, 13.7, 0.37, 11.2], "400 to 500": [10.7, 0.175, 5.9, 0.26, 8.7], "500 to 600": [7.7, 0.147, 2.9, 0.18, 11.2], "600 to 700": [7.1, 0.201, 3.0, 0.16, 17.7], "700 to 800": [5.1, 0.285, 2.4, 0.19, 11.7], "800 to 900": [4.4, 0.298, 1.7, 0.2, 9.7], "900 to 1000": [4.2, 0.252, 1.1, 0.16, 8.0], "1000 to 1100": [4.5, 0.21, 0.7, 0.13, 6.7], "1100 to 1200": [1.8, 0.143, 0.1, 0.06, 2.9], "1200 to 1300": [0.1, 0.019, 0.0, 0.02, 0.1]}}, "dielectric_response": {"method": "Perturbation theory in r²SCAN+rVV10 by our DFT code, on a shifted 2×2×2 mesh, with the ions' part from the harmonic modes at Γ. One soft mode can dominate that part in a cell, so these are medians over every cell.", "known_error": "These weren't themselves checked against measurements. In 356 oxide cells both constants were a median 2% above those of a method in VASP, whose static constant erred by about 25% against measured oxides. That one was 1.6 to 1.8 times too high for five of nine films with much La or Zr, and only 0.4 to 0.6 of the four highest measured constants, those of Nb₂O₅, SrTa₂O₆, LaLuO₃ and a bismuth borate.", "electronic_dielectric_constant": 3.58, "static_dielectric_constant": 13.8, "mean_born_charges_e": {"O": -2.23, "Si": 3.84, "Ta": 5.89}}, "run_times": ["r²SCAN+rVV10 relaxation, perturbation theory with a field and Allen–Feldman sums in our DFT code, 6 runs (97 atoms): 475 to 565 s each on 16 vCPUs (AMD EPYC)."]}